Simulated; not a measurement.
{"formula": "SrGe(BO3)2", "space_group": "R-3", "property": "electronic permittivity and Born charges", "method": {"name": "HSE06 perturbation theory, with the ions held, on the structure from r²SCAN", "program": "dft", "known_error": "In our tests of HSE06 on 19 crystals without moments, the electronic permittivity was typically 2% from the measured one, and at worst 35% too low."}, "notes": ["The indices and the reflectance, at normal incidence, hold well below the gap and above the vibrations, and the polarisability is by Clausius and Mossotti's relation. A single permittivity is a mean over directions, and the single index and the reflectance follow from the mean electronic permittivity. The principal indices are listed lowest first, and the birefringence is their spread.", "Tensors have x along a and y in the plane of a and b, and a Born tensor is that of the atom at its site's listed position, with a row for each direction of the field.", "The structure's stability wasn't tested in HSE06.", "The remaining notes are on the crystal's structure and ground state.", "The gap in r²SCAN is typically 20 to 30% too narrow, by our tests."], "structure": {"cell": {"a": 4.78, "c": 16.407}, "sites": [["Sr", "3a", 0, 0, 0], ["Ge", "3b", 0, 0, 0.5], ["B", "6c", 0, 0, 0.2292], ["O", "18f", 0.02, 0.4158, 0.9008]], "relaxed_in": "r²SCAN", "starting_structure": "a calculated one, made by putting other elements into a structure from the Materials Project or the Crystallography Open Database and relaxing it with the learned potential PET-OMat"}, "values": {"electronic_permittivity": 2.95, "refractive_index": 1.72, "principal_refractive_indices": [1.645, 1.754, 1.754], "birefringence": 0.109, "reflectance_below_the_gap": 0.07, "electronic_polarisability_Å3_per_formula_unit": 10.2, "electronic_permittivity_tensor": [[3.08, 0, 0], [0, 3.08, 0], [0, 0, 2.71]], "born_charges_e": [{"site": "Sr", "mean": 2.59, "tensor": [[2.4, 0.03, 0], [-0.03, 2.4, 0], [0, 0, 2.96]]}, {"site": "Ge", "mean": 4.14, "tensor": [[4.46, -0.3, 0], [0.3, 4.46, 0], [0, 0, 3.5]]}, {"site": "B", "mean": 2.19, "tensor": [[2.92, 0.24, 0], [-0.24, 2.92, 0], [0, 0, 0.74]]}, {"site": "O", "mean": -1.85, "tensor": [[-2.17, -0.62, -0.31], [-0.55, -2.07, 0.07], [-0.29, 0.04, -1.32]]}]}, "ground_state": {"method": "r²SCAN", "program": "dft", "energy_above_hull_meV_per_atom": 14, "magnetic_order": "none"}, "run_times": {"this_property": ["HSE06 single point (10 atoms, 25 k-points): 6 s on 16 vCPUs (AMD EPYC).", "HSE06 DFPT permittivity and Born charges with their ground state (10 atoms, 25 k-points, further k-points of its own for the field's response): 20 s on 16 vCPUs (AMD EPYC).", "Together these used 6.9 vCPU-minutes."]}}